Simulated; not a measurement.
{"step": "Rh(MeCp)(chd)* + O* → Rh(MeCp)* + cyclo[CH(O)CHCH2CH2CHCH]*", "abbreviations": {"MeCp": "methylcyclopentadienyl, C6H7", "chd": "1,3-cyclohexadiene, C6H8"}, "face": "Rh(211)", "about": "Part of a network of reactions for the thermal atomic layer deposition of Rh on itself. The slab was cut from the crystal at rev-vdW-DF2's lattice (a = 3.811 Å), and is 8.4 Å thick, with its lowest 50% of atoms held. It has (111) terraces three atoms wide, between (100) steps. In rev-vdW-DF2's tests of this slab with Cl, CO and an adatom, a finer k-mesh than the energies' moved an energy of adsorption by up to 0.02 eV (1.3%), a wider cell (where the site was the same) by 0.006 eV (0.4%), and more held layers by 0.03 eV (1.7%), where the percentages are of those energies' mean size. The clean slab has no moment in rev-vdW-DF2, but r²SCAN+rVV10 has a magnetic state that is 2 meV an atom lower, which isn't used.", "method": "Plane-wave PAW DFT in our DFT code. rev-vdW-DF2 made the structures and vibrations, from starts that learned potentials proposed, and r²SCAN+rVV10, optB88-vdW and RPBE are single points on those structures. optB88-vdW is close kin to rev-vdW-DF2, so their agreement shows little, and RPBE has no dispersion, so it binds large fragments too weakly. A star marks what is adsorbed. Each fragment is alone in its cell on a clean face, where a film that grows is crowded and rough. Energies are electronic, with no zero-point energy unless they say so. The slab is Rh120, with its lowest 60 atoms held, in a cell of 1.78 nm² by 27.5 Å, with a dipole correction. Its k-mesh is 2×2 shifted for structures and 2×2 shifted for energies, which are extrapolated from a Gaussian smearing of 0.2 eV. Each energy had a search for lower electronic states. rev-vdW-DF2's also tested for a magnet, and the other methods have spin only where it found one. Wavenumbers are with the slab held still, so by the reduced mass the stretch of a bond to one of its atoms is too low, by up to about half where that atom is much the lighter. Reactants and products are each at their lowest found, and apart, from runs that aren't among those timed here. For a metal complex that any cycle doses, a whole silane, H2, O2, O3 and N2O, that is only among the forms in which it lands from the gas. Atoms count as bonded within 1.22 times the sum of their covalent radii plus 0.1 Å, and hollows of different stacking aren't told apart.", "search": "The learned potential PET-MAD began 64 scans, and refined the lowest, which it also tried at 24 other places. Another learned potential climbed from 32 copies of the lowest tops. DFT tried 1 of the lowest paths, and a lower one may exist. Moves between sites and conformers are taken to be faster than the step. One calculator jumped between all these structures, which is the likely cause of any warning on its trajectory's energy.", "known_errors": ["Against 15 barriers of small molecules on Ru, Rh, Ir and NiAl, derived from measurements (three are those of functionals that match molecular beams, one of them RPBE), the mean absolute error was 0.41 eV (46% of the mean size) in rev-vdW-DF2, 0.50 (55%) in r²SCAN+rVV10, 0.35 (39%) in optB88-vdW and 0.16 (18%) in RPBE. On average rev-vdW-DF2 put the 7 from the gas 0.56 eV (77%) too low, the 5 splittings on the surface 0.29 eV (31%) too low and the 3 recombinations 0.28 eV (22%) too high. In rev-vdW-DF2, 29 differences between them of over 0.2 eV (0.87 on average) were 58% off, and 86% had the right sign. So rev-vdW-DF2 missed our pass mark (0.2 eV and 25%, with differences under 50% off and 85% right in sign). RPBE met it. Trends between faces are barely tested. No measured case had a halogen, a precursor or a large ligand, or was on Mo or a silicide.", "In all 26 whole reactions that were checked against tabulated enthalpies (of metal halides, carbonyls and RuO₄), all four methods put the way from the gaseous precursor to the film too far uphill, by a mean 1.6 to 1.9 eV a molecule (47% to 57% of the mean size). Their spread doesn't show this error, and how it's shared among the steps is unknown.", "A random 162 steps were searched again on PET-MAD alone, about three times as hard and from another seed. In rev-vdW-DF2 its top was over 0.1 eV lower (about 14% of a typical barrier) in 24, and that much higher in 11. Only 10 of the lower ones were converged saddles that lead to the products, and those were at most 0.5 eV lower.", "As a test of the program alone, VASP made r²SCAN+rVV10 single points on the same structures for 1099 steps of smaller fragments without spin. Its barriers differed from our DFT code's by a mean 0.004 eV (0.6% of their mean size), and by at most 0.03."], "outcome": "The top is a saddle that was converged on DFT's forces, with a negative curvature along its mode. DFT relaxations from its two sides gave the structures before and after it. Those could stop at 0.05 eV/Å, so either may be a shelf and no true minimum. It's the highest point of a path of several stages, not all of which DFT followed.", "top_above_the_reactants_eV": {"rev-vdW-DF2": 1.69, "r²SCAN+rVV10": 1.89, "optB88-vdW": 1.67, "RPBE": 1.58, "range": "0.31 eV, 18% of their mean size (0.22 eV without RPBE)"}, "reaction_energy_eV": {"rev-vdW-DF2": -0.59, "r²SCAN+rVV10": -0.59, "optB88-vdW": -0.61, "RPBE": -1.07, "range": "0.48 eV, 67% of their mean size (0.02 eV without RPBE)", "signs": "agree"}, "rates": {"about": "By transition-state theory, at kT/h over the highest in free energy of the top and the two sides, with no tunnelling, diffusion or count of equivalent paths. Where two fragments meet, a constant is per site, and is to be multiplied by both coverages. The adsorbate's atoms vibrate harmonically on a rigid slab, with imaginary modes and those under 50 cm⁻¹ raised to that, which understates the entropy of what is loosely bound.", "°C": [200, 300, 400], "forward": {"rev-vdW-DF2_zero_point_change_to_the_top_eV": -0.1, "rev-vdW-DF2_prefactor_over_the_top_at_300_°C_per_s": "5.3e+12", "log10_rate_constant_per_s": {"rev-vdW-DF2": [-4.3, -1.3, 0.8], "r²SCAN+rVV10": [-6.4, -3.0, -0.6], "optB88-vdW": [-4.1, -1.1, 1.0], "RPBE": [-3.1, -0.3, 1.7], "range": [3.3, 2.7, 2.3], "range_without_RPBE": [2.3, 1.9, 1.6]}}, "backward": {"rev-vdW-DF2_zero_point_change_to_the_top_eV": -0.16, "rev-vdW-DF2_prefactor_over_the_top_at_300_°C_per_s": "8.3e+12", "log10_rate_constant_per_s": {"rev-vdW-DF2": [-9.7, -5.7, -2.8], "r²SCAN+rVV10": [-11.8, -7.4, -4.3], "optB88-vdW": [-9.7, -5.7, -2.8], "RPBE": [-13.6, -8.9, -5.6], "range": [3.9, 3.2, 2.8], "range_without_RPBE": [2.1, 1.7, 1.5]}}}, "in_rev-vdW-DF2": {"apart": {"Rh(MeCp)(chd)*": "Rh to 5 Rh; C to 1 Rh (×5)", "O*": "O to 2 Rh", "Rh(MeCp)*": "Rh to 5 Rh; C to 1 Rh (×4)", "cyclo[CH(O)CHCH2CH2CHCH]*": "O to 1 Rh; C to 1 Rh (×3)"}, "along_the_path": {"before": {"eV_against_the_top_on_the_structures_mesh": -2.11, "parting_Rh1–C15_Å": 2.23, "forming_C15–O29_Å": 3.21, "bonded": "Rh to 5 Rh; C to 1 Rh (×5); C to 2 Rh; H to 1 Rh; O to 3 Rh"}, "top": {"eV_against_the_top_on_the_structures_mesh": 0.0, "parting_Rh1–C15_Å": 3.15, "forming_C15–O29_Å": 1.7, "bonded": "Rh to 5 Rh; C to 1 Rh (×5); C to 2 Rh; H to 1 Rh; O to 1 Rh"}, "after": {"eV_against_the_top_on_the_structures_mesh": -0.08, "parting_Rh1–C15_Å": 3.05, "forming_C15–O29_Å": 1.49, "bonded": "Rh to 5 Rh; C to 1 Rh (×5); C to 2 Rh; H to 1 Rh; O to 1 Rh"}}, "at_the_top": {"bonds_to_the_slab_Å": {"Rh1–Rh(s)": [2.59, 2.62, 2.66, 2.68, 2.78], "C6–Rh(s)": [2.05], "C7–Rh(s)": [2.17], "C11–Rh(s)": [2.12], "C13–Rh(s)": [2.21], "C17–Rh(s)": [2.18, 2.27], "H18–Rh(s)": [1.85], "C19–Rh(s)": [2.14], "O29–Rh(s)": [2.13]}, "own_bonds_Å": {"C2–C6": 1.52, "C6–C7": 1.49, "Rh1–C9": 2.09, "C7–C9": 1.49, "C9–C11": 1.5, "C6–C13": 1.49, "C11–C13": 1.48, "C15–C17": 1.5, "C17–H18": 1.17, "C17–C19": 1.44, "C19–C21": 1.51, "C21–C24": 1.54, "C15–C27": 1.42, "C24–C27": 1.49, "Rh1–O29": 2.06, "C15–O29": 1.7}, "bader_charge_e": -0.6, "bader_charges_e": {"Rh1": 0.32, "C2": 0.02, "C6": -0.07, "C7": -0.11, "C9": -0.11, "C11": -0.09, "C13": -0.1, "C15": 0.22, "C17": -0.17, "C19": -0.08, "C21": 0.04, "C24": 0.04, "C27": -0.04, "O29": -0.78}, "work_function_eV": {"clean": 5.14, "with_it": 4.21}, "d_band_centre_of_the_bonded_atoms_when_clean_eV": -1.76, "moment_of_the_cell_μB": 0.29, "largest_move_of_a_slab_atom_Å": 0.2, "wavenumbers_cm-1": "548i 70 91 111 123 129 143 147 164 169 180 189 216 221 226 237 287 312 314 357 384 397 421 477 531 533 541 547 642 675 720 723 749 784 806 807 810 859 869 876 892 922 926 936 953 970 986 993 1018 1051 1074 1095 1112 1121 1175 1176 1193 1198 1200 1230 1240 1246 1298 1302 1317 1339 1358 1372 1402 1408 1409 1420 2227 2794 2821 2839 2877 2922 2923 2927 2937 2969 2976 2989 2998 3026 3075", "structure_Å": "Rh1 0.00 0.00 0.79; C2 -2.60 4.41 2.69; H3 -1.97 4.39 3.60; H4 -3.59 3.99 2.96; H5 -2.74 5.46 2.40; C6 -1.93 3.61 1.59; C7 -1.70 2.16 1.79; H8 -2.26 1.67 2.61; C9 -0.25 1.88 1.66; H10 0.26 1.40 2.53; C11 0.41 3.14 1.20; H12 1.27 3.46 1.82; C13 -0.66 4.14 1.00; H14 -0.43 5.20 1.25; C15 0.41 -2.86 2.04; H16 1.05 -3.70 1.71; C17 -1.04 -3.05 1.69; H18 -1.34 -4.17 1.84; C19 -2.03 -2.16 2.24; H20 -3.02 -2.59 2.43; C21 -1.55 -1.14 3.25; H22 -2.40 -0.74 3.84; H23 -1.11 -0.27 2.73; C24 -0.46 -1.73 4.15; H25 -0.92 -2.43 4.88; H26 -0.02 -0.93 4.78; C27 0.60 -2.43 3.38; H28 1.56 -2.63 3.86; O29 1.16 -1.68 1.08; Rh(s) -0.37 1.43 -1.42; Rh(s) 0.15 -1.21 -1.49; Rh(s) 2.08 0.57 -0.71; Rh(s) -2.50 1.01 0.13; Rh(s) -1.99 -1.68 0.16; Rh(s) -3.22 3.59 -0.01; Rh(s) 1.48 3.17 -0.63; Rh(s) -0.93 4.10 -1.19; Rh(s) -1.48 -4.36 0.00; Rh(s) 2.48 -2.07 -0.55"}}, "notes": ["Whatever has over nine atoms other than H is in a wider cell than the rest. Each energy is taken against its own cell's clean slab."], "doubts": ["Some of these results are doubtful; see the notes after them."], "notes_on_the_results": {"doubts": ["Rh(MeCp)(chd)* has a ring that lies on the slab, and holds its Rh by only one carbon, so it's well on the way to splitting.", "Rh(MeCp)* has a ring that lies on the slab, and holds its Rh by only one carbon, so it's well on the way to splitting.", "The top has a moment, but r²SCAN+rVV10 would make the whole slab a magnet. So that method ran without spin, and its energy includes rev-vdW-DF2's change with spin, of -0.00 eV.", "The minimum just before the top, with the reactants side by side, lies 0.42 eV below them apart, so the barrier from there is that much higher."]}, "run_times": ["a search for a fragment's poses with the learned potential PET-MAD (148 atoms): 2,821 s on 16 vCPUs (AMD EPYC).", "a search for a step's saddles with the learned potential PET-MAD (149 atoms): 7,507 s on 16 vCPUs (AMD EPYC).", "a run of our DFT code that needed more memory (149 atoms): 5,007 s on 16 vCPUs (AMD EPYC).", "rev-vdW-DF2 search for a saddle and its ends in our DFT code, with the learned potential PET-MAD choosing the steps (149 atoms): 2,811 s on 32 vCPUs (AMD EPYC).", "rev-vdW-DF2 relaxation of a slab in our DFT code (120 atoms): 124 s on 16 vCPUs (AMD EPYC).", "rev-vdW-DF2 single point on a slab in our DFT code, with a search for lower electronic states, 4 runs (120 to 149 atoms): 92 to 2,618 s each on 16 vCPUs (AMD EPYC, Intel Xeon).", "r²SCAN+rVV10 single point on a slab in our DFT code, with a search for lower electronic states, 2 runs (120 to 149 atoms): 231 to 496 s each on 16 vCPUs (AMD EPYC).", "optB88-vdW single point on a slab in our DFT code, with a search for lower electronic states, 2 runs (120 to 149 atoms): 150 to 800 s each on 16 vCPUs (AMD EPYC).", "RPBE single point on a slab in our DFT code, with a search for lower electronic states, 2 runs (120 to 149 atoms): 76 to 815 s each on 16 vCPUs (AMD EPYC, Intel Xeon).", "searches for saddles and their ends with a learned potential, and not DFT (149 atoms): 28 s on one shared H100.", "rev-vdW-DF2 force constants of an adsorbate by finite differences in our DFT code, 5 runs (149 atoms): 4,425 to 14,375 s each on 16 vCPUs (AMD EPYC, Intel Xeon)."]}